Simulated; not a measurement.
{"material": "amorphous Ge₃₂Te₆₀Se₈", "nominal_atomic_percent": {"Ge": 32.0, "Se": 8.0, "Te": 60.0}, "how_its_cells_were_made": "A learned potential (a NEP) cooled 6 melts of about 100 atoms (starting temperature 1200 K) at 0.7 K/ps, under 0.3 GPa, and another, PET-MAD, annealed them. VASP, in r²SCAN+rVV10 without spin, then relaxed each glass's atoms and volume at 0 K. The melts were cooled under a load, which was chosen to bring six trial glasses near their measured densities. So fast a quench leaves more disorder than a real glass has, and the composition may really crystallise or unmix.", "cell": "Number 4 of 6. One cell's values scatter about the glass's.", "atoms_in_the_cell": {"Ge": 32, "Se": 8, "Te": 60}, "structure": {"method": "A learned potential's quench, last relaxed in r²SCAN+rVV10 by our DFT code.", "cubic_cell_side_angstrom": 15.12, "positions_angstrom": {"Ge": [[9.42, 0.72, 7.16], [0.14, 8.1, 13.64], [13.23, 6.75, 10.59], [12.05, 0.04, 2.31], [3.9, 10.71, 7.11], [14.68, 11.79, 12.76], [5.52, 8.13, 8.81], [7.06, 5.33, 11.44], [3.68, 6.31, 11.22], [14.65, 12.86, 1.11], [11.23, 10.89, 4.6], [14.76, 3.49, 9.45], [3.85, 12.95, 2.48], [6.25, 5.48, 5.51], [7.82, 13.11, 10.74], [2.18, 6.64, 1.59], [5.85, 12.67, 13.55], [1.17, 2.9, 2.02], [7.21, 1.93, 3.1], [9.79, 13.37, 7.16], [2.47, 0.57, 9.4], [5.33, 4.8, 1.87], [0.43, 7.53, 10.01], [11.79, 7.7, 6.82], [6.36, 7.42, 1.17], [3.46, 4.29, 9.26], [10.93, 3.43, 1.55], [6.38, 14.01, 5.41], [9.26, 7.27, 4.08], [0.72, 14.69, 15.01], [4.5, 14.89, 10.73], [10.1, 4.11, 5.45]], "Se": [[10.87, 1.82, 5.61], [12.02, 5.53, 5.71], [3.84, 13.54, 12.58], [7.98, 12.34, 5.98], [12.57, 2.35, 2.9], [6.21, 9.97, 7.53], [6.08, 13.88, 9.27], [13.8, 13.74, 3.13]], "Te": [[5.06, 3.45, 4.26], [3.52, 1.89, 7.38], [12.67, 4.19, 10.8], [7.35, 9.93, 1.08], [9.2, 4.33, 12.39], [14.88, 1.97, 0.02], [3.82, 8.33, 0.65], [9.84, 12.15, 9.42], [9.38, 6.19, 14.58], [1.21, 6.09, 12.26], [6.45, 2.78, 0.61], [9.96, 1.55, 9.55], [8.97, 4.37, 3.07], [14.04, 1.82, 7.59], [5.38, 6.08, 13.27], [8.74, 15.03, 12.27], [4.71, 11.41, 0.35], [12.42, 0.29, 9.36], [6.27, 14.27, 2.8], [6.55, 7.69, 4.01], [4.41, 6.21, 7.28], [9.72, 9.22, 6.06], [4.04, 13.29, 6.24], [11.9, 5.35, 0.07], [3.52, 9.53, 4.58], [7.06, 10.99, 12.01], [1.18, 11.02, 4.61], [6.19, 3.33, 9.89], [12.92, 9.21, 3.58], [10.02, 11.99, 2.57], [1.54, 2.48, 11.0], [3.14, 15.07, 0.86], [0.33, 14.25, 12.48], [15.01, 4.62, 3.56], [11.59, 14.96, 14.89], [1.17, 10.93, 1.79], [9.56, 1.71, 0.18], [14.86, 7.13, 0.87], [13.86, 11.04, 10.41], [7.61, 14.13, 14.68], [5.21, 1.88, 12.08], [2.22, 1.11, 3.57], [14.04, 8.83, 6.05], [0.74, 5.54, 8.23], [2.91, 4.29, 0.62], [12.91, 11.63, 14.69], [3.63, 8.84, 10.44], [7.01, 1.22, 6.45], [11.3, 7.99, 9.34], [1.19, 11.49, 9.23], [12.76, 8.05, 12.87], [0.59, 14.13, 8.39], [9.94, 14.51, 3.66], [1.97, 6.61, 4.16], [9.82, 8.53, 1.76], [1.6, 10.28, 13.45], [7.73, 7.35, 9.93], [1.42, 2.98, 5.79], [8.28, 4.96, 7.11], [12.16, 12.54, 6.41]]}}, "density": {"method": "The volume that VASP's r²SCAN+rVV10 gave after the learned potential's quench.", "known_error": "It was about 4% under the measured density in 32 chalcogenide glasses and films.", "g_per_cm3": 5.1}, "thermal_conductivity": {"method": "Calculated by the harmonic theory of Allen and Feldman, in r²SCAN+rVV10 without spin, by our plane-wave PAW DFT code. That relaxed the cell's atoms again at its volume, to 0.003 eV/Å, and found its force constants by perturbation theory, at 300 eV and Γ. They were interpolated to 4×4×4 wavevectors, with the long-ranged forces of the Born charges. A mode's diffusivity sums its couplings to the others by the heat flux, and we gave that sum's delta function a Gaussian's standard deviation of 0.3 meV, which is four spacings of the lower half of the modes. The modes have Bose–Einstein statistics, and the structure is frozen at every temperature. Anharmonicity, the long free paths of sound waves, any electrons' heat and a film's interfaces are left out.", "known_error": "It usually reads low, and it failed its check on changes. For about 35 chalcogenide glasses and films at room temperature, it gave a median of about 0.75 of the measured value, and 0.6 to 1.15 for eight in ten. Most bulk selenides read about 0.7, as did Ge₂Sb₂Te₅, the best-measured film, while one laboratory's films and two Te-rich glasses mostly read high. It followed the changes among bulk Ge–Ga–Se glasses, but among like tellurides it did worse than assuming none. Other temperatures are unchecked, and many such glasses soften or crystallise below 600 K.", "at_300_k_w_per_m_k": 0.127, "along_x_y_and_z_at_300_k_w_per_m_k": [0.122, 0.139, 0.121], "by_temperature_w_per_m_k": {"100 K": 0.119, "150 K": 0.124, "200 K": 0.126, "250 K": 0.127, "300 K": 0.127, "400 K": 0.128, "500 K": 0.128, "600 K": 0.128}}, "dielectric_response": {"method": "Perturbation theory in r²SCAN+rVV10 by our DFT code, on one shifted k-point, with the ions' part from the harmonic modes at Γ. One soft mode can dominate that part in a cell.", "known_error": "These weren't checked against measurements, and defect levels in a quenched cell's gap can inflate them. In 99 chalcogenide cells the electronic constant was a median 6% above that of a method in VASP, and the static one 9%. In this cell, the program warned that the k-points may be too few for this response.", "electronic_dielectric_constant": 12.8, "static_dielectric_constant": 26.0, "mean_born_charges_e": {"Ge": 2.16, "Se": -1.85, "Te": -0.91}}, "run_times": ["r²SCAN+rVV10 relaxation, perturbation theory with a field and Allen–Feldman sums in our DFT code (100 atoms): 3,328 s on 16 vCPUs (AMD EPYC)."]}